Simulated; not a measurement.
{"series": "on α-cristobalite SiO₂(101) with 4.9 single silanols per nm²: SbL₃ binds at O–H and loses L as HL", "what_changes": "the ligand L", "about": "These values are gathered from the members' own records, and the series may have further members that aren't given here. A pair of members is compared in the methods that have both. The methods disagree on it if two put it in opposite orders, each by more than any stated margin, and it's otherwise too close to tell if one is within that margin. Signs are counted likewise. A percentage is null where the mean size is within the margin. Agreement between methods doesn't show that they're right.", "quantities": [{"quantity": "the barrier from the lowest earlier minimum on the surface to the saddle, in eV", "methods_and_checks": ["Plane-wave PAW DFT on slabs in the DFT code, with no zero-point terms. A learned potential proposed the structures, r²SCAN+rVV10 converged them, and any other method is a single point on those. This sort of step missed our check against measurements. Against 4 measured apparent activation energies, of silanes with silica's OH and of water with Al–CH₃, with zero-point terms added, r²SCAN+rVV10 was off by 0.27 eV on average (31% of their mean size), and too low in 2. On the same structures the error was 0.26 eV (30%) in HSE06-D3(BJ), 0.28 eV (33%) in rev-vdW-DF2, 0.48 eV (56%) in RPBE. Of 5 differences over 0.3 eV between those cases, r²SCAN+rVV10 had the right sign in 3, and was off by 0.45 eV (55%) on average. One reference was measured in supercritical CO₂, and one is our slope through two measured rates. No barrier of a metal precursor, or on a nitride, was checked. As a rough test of energies, one molecule's ligand exchanges in r²SCAN+rVV10 released this share of a whole cycle's measured heat, which includes the film's condensation: 72% for Al₂O₃. RPBE has no dispersion term, so can put a state that dispersion binds, as it does a large adsorbed molecule, far too high. The methods' agreement is therefore also counted without it. A value “on a cluster” is a hybrid's on the slab, corrected to the named method on a cluster that is cut from it, and so isn't independent of that hybrid's."], "members": [{"member": "Br", "note": "Its own record lists a doubt.", "r²SCAN+rVV10": 0.81, "CCSD(T) on a cluster": 0.9, "HSE06-D3(BJ)": 0.9, "rev-vdW-DF2": 0.8, "RPBE": 1.0, "ωB97M-V": 0.92}, {"member": "Cl", "r²SCAN+rVV10": 0.56, "CCSD(T) on a cluster": 0.67, "HSE06-D3(BJ)": 0.62, "rev-vdW-DF2": 0.56, "RPBE": 0.85, "ωB97M-V": 0.63}, {"member": "I", "note": "Its own record lists a doubt.", "r²SCAN+rVV10": 0.93, "CCSD(T) on a cluster": 1.22, "HSE06-D3(BJ)": 1.0, "rev-vdW-DF2": 0.89, "RPBE": 1.22, "ωB97M-V": 1.13}, {"member": "NMe₂", "note": "Its value was withheld."}, {"member": "OEt", "note": "Its own record lists a doubt.", "r²SCAN+rVV10": 0.57, "CCSD(T) on a cluster": 0.67, "HSE06-D3(BJ)": 0.6, "rev-vdW-DF2": 0.52, "RPBE": 0.66, "ωB97M-V": 0.65}], "agreement": {"margin": 0.03, "all methods but CCSD(T) on a cluster and RPBE": {"on_each_member's_sign": {"agree": 4, "disagree": 0}, "on_each_pair's_order": {"agree": 5, "disagree": 0, "too_close_to_tell": 1}}, "all methods": {"on_each_member's_sign": {"agree": 4, "disagree": 0}, "on_each_pair's_order": {"agree": 5, "disagree": 0, "too_close_to_tell": 1}}, "HSE06-D3(BJ) against r²SCAN+rVV10": {"on_each_member's_sign": {"agree": 4, "disagree": 0}, "on_each_pair's_order": {"agree": 5, "disagree": 0, "too_close_to_tell": 1}, "mean_difference": 0.0625, "mean_absolute_difference_as_percent_of_the_mean_size": 8.7, "mean_absolute_difference_in_changes_between_members_as_percent_of_their_mean_size": 14.1}, "rev-vdW-DF2 against r²SCAN+rVV10": {"on_each_member's_sign": {"agree": 4, "disagree": 0}, "on_each_pair's_order": {"agree": 5, "disagree": 0, "too_close_to_tell": 1}, "mean_difference": -0.025, "mean_absolute_difference_as_percent_of_the_mean_size": 3.5, "mean_absolute_difference_in_changes_between_members_as_percent_of_their_mean_size": 13.3}, "ωB97M-V against r²SCAN+rVV10": {"on_each_member's_sign": {"agree": 4, "disagree": 0}, "on_each_pair's_order": {"agree": 5, "disagree": 0, "too_close_to_tell": 1}, "mean_difference": 0.115, "mean_absolute_difference_as_percent_of_the_mean_size": 16.0, "mean_absolute_difference_in_changes_between_members_as_percent_of_their_mean_size": 31.1}, "CCSD(T) on a cluster against r²SCAN+rVV10": {"on_each_member's_sign": {"agree": 4, "disagree": 0}, "on_each_pair's_order": {"agree": 5, "disagree": 0, "too_close_to_tell": 1}, "mean_difference": 0.147, "mean_absolute_difference_as_percent_of_the_mean_size": 20.6, "mean_absolute_difference_in_changes_between_members_as_percent_of_their_mean_size": 45.2}, "RPBE against r²SCAN+rVV10": {"on_each_member's_sign": {"agree": 4, "disagree": 0}, "on_each_pair's_order": {"agree": 5, "disagree": 0, "too_close_to_tell": 1}, "mean_difference": 0.215, "mean_absolute_difference_as_percent_of_the_mean_size": 30.0, "mean_absolute_difference_in_changes_between_members_as_percent_of_their_mean_size": 51.9}}}, {"quantity": "the largest rise on the whole way from the reactants to the products, any desorption included, in eV", "methods_and_checks": ["Plane-wave PAW DFT on slabs in the DFT code, with no zero-point terms. A learned potential proposed the structures, r²SCAN+rVV10 converged them, and any other method is a single point on those. This sort of step missed our check against measurements. Against 4 measured apparent activation energies, of silanes with silica's OH and of water with Al–CH₃, with zero-point terms added, r²SCAN+rVV10 was off by 0.27 eV on average (31% of their mean size), and too low in 2. On the same structures the error was 0.26 eV (30%) in HSE06-D3(BJ), 0.28 eV (33%) in rev-vdW-DF2, 0.48 eV (56%) in RPBE. Of 5 differences over 0.3 eV between those cases, r²SCAN+rVV10 had the right sign in 3, and was off by 0.45 eV (55%) on average. One reference was measured in supercritical CO₂, and one is our slope through two measured rates. No barrier of a metal precursor, or on a nitride, was checked. As a rough test of energies, one molecule's ligand exchanges in r²SCAN+rVV10 released this share of a whole cycle's measured heat, which includes the film's condensation: 72% for Al₂O₃. RPBE has no dispersion term, so can put a state that dispersion binds, as it does a large adsorbed molecule, far too high. The methods' agreement is therefore also counted without it. A value “on a cluster” is a hybrid's on the slab, corrected to the named method on a cluster that is cut from it, and so isn't independent of that hybrid's."], "members": [{"member": "Br", "note": "Its own record lists a doubt.", "r²SCAN+rVV10": 1.06, "CCSD(T) on a cluster": 0.97, "HSE06-D3(BJ)": 1.14, "rev-vdW-DF2": 1.03, "RPBE": 1.11, "ωB97M-V": 0.99}, {"member": "Cl", "r²SCAN+rVV10": 0.88, "CCSD(T) on a cluster": 0.75, "HSE06-D3(BJ)": 0.9, "rev-vdW-DF2": 0.87, "RPBE": 0.93, "ωB97M-V": 0.81}, {"member": "I", "note": "Its own record lists a doubt.", "r²SCAN+rVV10": 1.22, "CCSD(T) on a cluster": 1.22, "HSE06-D3(BJ)": 1.34, "rev-vdW-DF2": 1.19, "RPBE": 1.36, "ωB97M-V": 1.16}, {"member": "NMe₂", "note": "Its value was withheld."}, {"member": "OEt", "note": "Its own record lists a doubt.", "r²SCAN+rVV10": 0.87, "CCSD(T) on a cluster": 0.82, "HSE06-D3(BJ)": 0.8, "rev-vdW-DF2": 0.79, "RPBE": 0.69, "ωB97M-V": 0.86}], "agreement": {"margin": 0.03, "all methods but CCSD(T) on a cluster and RPBE": {"on_each_member's_sign": {"agree": 4, "disagree": 0}, "on_each_pair's_order": {"agree": 5, "disagree": 1}}, "all methods": {"on_each_member's_sign": {"agree": 4, "disagree": 0}, "on_each_pair's_order": {"agree": 5, "disagree": 1}}, "HSE06-D3(BJ) against r²SCAN+rVV10": {"on_each_member's_sign": {"agree": 4, "disagree": 0}, "on_each_pair's_order": {"agree": 5, "disagree": 0, "too_close_to_tell": 1}, "mean_difference": 0.0375, "mean_absolute_difference_as_percent_of_the_mean_size": 7.2, "mean_absolute_difference_in_changes_between_members_as_percent_of_their_mean_size": 51.2}, "rev-vdW-DF2 against r²SCAN+rVV10": {"on_each_member's_sign": {"agree": 4, "disagree": 0}, "on_each_pair's_order": {"agree": 5, "disagree": 0, "too_close_to_tell": 1}, "mean_difference": -0.0375, "mean_absolute_difference_as_percent_of_the_mean_size": 3.7, "mean_absolute_difference_in_changes_between_members_as_percent_of_their_mean_size": 17.1}, "ωB97M-V against r²SCAN+rVV10": {"on_each_member's_sign": {"agree": 4, "disagree": 0}, "on_each_pair's_order": {"agree": 5, "disagree": 0, "too_close_to_tell": 1}, "mean_difference": -0.0525, "mean_absolute_difference_as_percent_of_the_mean_size": 5.2, "mean_absolute_difference_in_changes_between_members_as_percent_of_their_mean_size": 15.4}, "CCSD(T) on a cluster against r²SCAN+rVV10": {"on_each_member's_sign": {"agree": 4, "disagree": 0}, "on_each_pair's_order": {"agree": 5, "disagree": 0, "too_close_to_tell": 1}, "mean_difference": -0.0675, "mean_absolute_difference_as_percent_of_the_mean_size": 6.7, "mean_absolute_difference_in_changes_between_members_as_percent_of_their_mean_size": 35.0}, "RPBE against r²SCAN+rVV10": {"on_each_member's_sign": {"agree": 4, "disagree": 0}, "on_each_pair's_order": {"agree": 5, "disagree": 0, "too_close_to_tell": 1}, "mean_difference": 0.015, "mean_absolute_difference_as_percent_of_the_mean_size": 10.4, "mean_absolute_difference_in_changes_between_members_as_percent_of_their_mean_size": 78.0}}}, {"quantity": "the saddle's energy from the gas, in eV", "methods_and_checks": ["Plane-wave PAW DFT on slabs in the DFT code, with no zero-point terms. A learned potential proposed the structures, r²SCAN+rVV10 converged them, and any other method is a single point on those. This sort of step missed our check against measurements. Against 4 measured apparent activation energies, of silanes with silica's OH and of water with Al–CH₃, with zero-point terms added, r²SCAN+rVV10 was off by 0.27 eV on average (31% of their mean size), and too low in 2. On the same structures the error was 0.26 eV (30%) in HSE06-D3(BJ), 0.28 eV (33%) in rev-vdW-DF2, 0.48 eV (56%) in RPBE. Of 5 differences over 0.3 eV between those cases, r²SCAN+rVV10 had the right sign in 3, and was off by 0.45 eV (55%) on average. One reference was measured in supercritical CO₂, and one is our slope through two measured rates. No barrier of a metal precursor, or on a nitride, was checked. As a rough test of energies, one molecule's ligand exchanges in r²SCAN+rVV10 released this share of a whole cycle's measured heat, which includes the film's condensation: 72% for Al₂O₃. RPBE has no dispersion term, so can put a state that dispersion binds, as it does a large adsorbed molecule, far too high. The methods' agreement is therefore also counted without it. A value “on a cluster” is a hybrid's on the slab, corrected to the named method on a cluster that is cut from it, and so isn't independent of that hybrid's."], "members": [{"member": "Br", "note": "Its own record lists a doubt.", "r²SCAN+rVV10": 0.11, "CCSD(T) on a cluster": 0.18, "HSE06-D3(BJ)": 0.0, "rev-vdW-DF2": 0.17, "RPBE": 1.11, "ωB97M-V": 0.2}, {"member": "Cl", "r²SCAN+rVV10": -0.11, "CCSD(T) on a cluster": 0.0, "HSE06-D3(BJ)": -0.17, "rev-vdW-DF2": -0.03, "RPBE": 0.93, "ωB97M-V": -0.05}, {"member": "I", "note": "Its own record lists a doubt.", "r²SCAN+rVV10": 0.16, "CCSD(T) on a cluster": 0.4, "HSE06-D3(BJ)": -0.03, "rev-vdW-DF2": 0.21, "RPBE": 1.36, "ωB97M-V": 0.31}, {"member": "NMe₂", "note": "Its own record lists a doubt.", "r²SCAN+rVV10": -0.92, "CCSD(T) on a cluster": -0.85, "HSE06-D3(BJ)": -0.93, "rev-vdW-DF2": -0.88, "RPBE": -0.05, "ωB97M-V": -0.82}, {"member": "OEt", "note": "Its own record lists a doubt.", "r²SCAN+rVV10": -0.75, "CCSD(T) on a cluster": -0.64, "HSE06-D3(BJ)": -0.74, "rev-vdW-DF2": -0.66, "RPBE": 0.69, "ωB97M-V": -0.67}], "agreement": {"margin": 0.03, "all methods but CCSD(T) on a cluster and RPBE": {"on_each_member's_sign": {"agree": 2, "disagree": 0, "too_close_to_tell": 3}, "on_each_pair's_order": {"agree": 9, "disagree": 0, "too_close_to_tell": 1}}, "all methods": {"on_each_member's_sign": {"agree": 1, "disagree": 2, "too_close_to_tell": 2}, "on_each_pair's_order": {"agree": 9, "disagree": 0, "too_close_to_tell": 1}}, "HSE06-D3(BJ) against r²SCAN+rVV10": {"on_each_member's_sign": {"agree": 3, "disagree": 0, "too_close_to_tell": 2}, "on_each_pair's_order": {"agree": 9, "disagree": 0, "too_close_to_tell": 1}, "mean_difference": -0.072, "mean_absolute_difference_as_percent_of_the_mean_size": 18.5, "mean_absolute_difference_in_changes_between_members_as_percent_of_their_mean_size": 16.6}, "rev-vdW-DF2 against r²SCAN+rVV10": {"on_each_member's_sign": {"agree": 4, "disagree": 0, "too_close_to_tell": 1}, "on_each_pair's_order": {"agree": 10, "disagree": 0}, "mean_difference": 0.064, "mean_absolute_difference_as_percent_of_the_mean_size": 15.6, "mean_absolute_difference_in_changes_between_members_as_percent_of_their_mean_size": 4.3}, "ωB97M-V against r²SCAN+rVV10": {"on_each_member's_sign": {"agree": 5, "disagree": 0}, "on_each_pair's_order": {"agree": 10, "disagree": 0}, "mean_difference": 0.096, "mean_absolute_difference_as_percent_of_the_mean_size": 23.4, "mean_absolute_difference_in_changes_between_members_as_percent_of_their_mean_size": 6.6}, "CCSD(T) on a cluster against r²SCAN+rVV10": {"on_each_member's_sign": {"agree": 4, "disagree": 0, "too_close_to_tell": 1}, "on_each_pair's_order": {"agree": 10, "disagree": 0}, "mean_difference": 0.12, "mean_absolute_difference_as_percent_of_the_mean_size": 29.3, "mean_absolute_difference_in_changes_between_members_as_percent_of_their_mean_size": 12.6}, "RPBE against r²SCAN+rVV10": {"on_each_member's_sign": {"agree": 3, "disagree": 2}, "on_each_pair's_order": {"agree": 10, "disagree": 0}, "mean_difference": 1.11, "mean_absolute_difference_as_percent_of_the_mean_size": 270.7, "mean_absolute_difference_in_changes_between_members_as_percent_of_their_mean_size": 44.4}}}, {"quantity": "the adsorption energy, in eV", "methods_and_checks": ["Plane-wave PAW DFT on slabs in the DFT code, with no zero-point terms. A learned potential proposed the structures, r²SCAN+rVV10 converged them, and any other method is a single point on those. This sort of step missed our check against measurements. Against 4 measured apparent activation energies, of silanes with silica's OH and of water with Al–CH₃, with zero-point terms added, r²SCAN+rVV10 was off by 0.27 eV on average (31% of their mean size), and too low in 2. On the same structures the error was 0.26 eV (30%) in HSE06-D3(BJ), 0.28 eV (33%) in rev-vdW-DF2, 0.48 eV (56%) in RPBE. Of 5 differences over 0.3 eV between those cases, r²SCAN+rVV10 had the right sign in 3, and was off by 0.45 eV (55%) on average. One reference was measured in supercritical CO₂, and one is our slope through two measured rates. No barrier of a metal precursor, or on a nitride, was checked. As a rough test of energies, one molecule's ligand exchanges in r²SCAN+rVV10 released this share of a whole cycle's measured heat, which includes the film's condensation: 72% for Al₂O₃. RPBE has no dispersion term, so can put a state that dispersion binds, as it does a large adsorbed molecule, far too high. The methods' agreement is therefore also counted without it. A value “on a cluster” is a hybrid's on the slab, corrected to the named method on a cluster that is cut from it, and so isn't independent of that hybrid's."], "members": [{"member": "Br", "note": "Its own record lists a doubt.", "r²SCAN+rVV10": -0.7, "CCSD(T) on a cluster": -0.72, "HSE06-D3(BJ)": -0.9, "rev-vdW-DF2": -0.62, "RPBE": 0.12, "ωB97M-V": -0.72}, {"member": "Cl", "r²SCAN+rVV10": -0.67, "CCSD(T) on a cluster": -0.67, "HSE06-D3(BJ)": -0.8, "rev-vdW-DF2": -0.6, "RPBE": 0.09, "ωB97M-V": -0.68}, {"member": "I", "note": "Its own record lists a doubt.", "r²SCAN+rVV10": -0.77, "CCSD(T) on a cluster": -0.82, "HSE06-D3(BJ)": -1.03, "rev-vdW-DF2": -0.68, "RPBE": 0.14, "ωB97M-V": -0.82}, {"member": "NMe₂", "note": "Its own record lists a doubt.", "r²SCAN+rVV10": -1.06, "CCSD(T) on a cluster": -1.05, "HSE06-D3(BJ)": -1.13, "rev-vdW-DF2": -0.97, "RPBE": 0.13, "ωB97M-V": -1.03}, {"member": "OEt", "note": "Its own record lists a doubt.", "r²SCAN+rVV10": -1.32, "CCSD(T) on a cluster": -1.31, "HSE06-D3(BJ)": -1.34, "rev-vdW-DF2": -1.18, "RPBE": 0.03, "ωB97M-V": -1.31}], "agreement": {"margin": 0.03, "all methods but CCSD(T) on a cluster and RPBE": {"on_each_member's_sign": {"agree": 5, "disagree": 0}, "on_each_pair's_order": {"agree": 9, "disagree": 0, "too_close_to_tell": 1}}, "all methods": {"on_each_member's_sign": {"agree": 0, "disagree": 4, "too_close_to_tell": 1}, "on_each_pair's_order": {"agree": 4, "disagree": 2, "too_close_to_tell": 4}}, "HSE06-D3(BJ) against r²SCAN+rVV10": {"on_each_member's_sign": {"agree": 5, "disagree": 0}, "on_each_pair's_order": {"agree": 9, "disagree": 0, "too_close_to_tell": 1}, "mean_difference": -0.136, "mean_absolute_difference_as_percent_of_the_mean_size": 15.0, "mean_absolute_difference_in_changes_between_members_as_percent_of_their_mean_size": 36.7}, "rev-vdW-DF2 against r²SCAN+rVV10": {"on_each_member's_sign": {"agree": 5, "disagree": 0}, "on_each_pair's_order": {"agree": 9, "disagree": 0, "too_close_to_tell": 1}, "mean_difference": 0.094, "mean_absolute_difference_as_percent_of_the_mean_size": 10.4, "mean_absolute_difference_in_changes_between_members_as_percent_of_their_mean_size": 9.0}, "ωB97M-V against r²SCAN+rVV10": {"on_each_member's_sign": {"agree": 5, "disagree": 0}, "on_each_pair's_order": {"agree": 9, "disagree": 0, "too_close_to_tell": 1}, "mean_difference": -0.008, "mean_absolute_difference_as_percent_of_the_mean_size": 2.7, "mean_absolute_difference_in_changes_between_members_as_percent_of_their_mean_size": 11.4}, "CCSD(T) on a cluster against r²SCAN+rVV10": {"on_each_member's_sign": {"agree": 5, "disagree": 0}, "on_each_pair's_order": {"agree": 9, "disagree": 0, "too_close_to_tell": 1}, "mean_difference": -0.01, "mean_absolute_difference_as_percent_of_the_mean_size": 2.0, "mean_absolute_difference_in_changes_between_members_as_percent_of_their_mean_size": 9.0}, "RPBE against r²SCAN+rVV10": {"on_each_member's_sign": {"agree": 0, "disagree": 4, "too_close_to_tell": 1}, "on_each_pair's_order": {"agree": 4, "disagree": 2, "too_close_to_tell": 4}, "mean_difference": 1.01, "mean_absolute_difference_as_percent_of_the_mean_size": 111.3, "mean_absolute_difference_in_changes_between_members_as_percent_of_their_mean_size": 93.4}}}, {"quantity": "the reaction energy, in eV", "methods_and_checks": ["Plane-wave PAW DFT on slabs in the DFT code, with no zero-point terms. A learned potential proposed the structures, r²SCAN+rVV10 converged them, and any other method is a single point on those. This sort of step missed our check against measurements. Against 4 measured apparent activation energies, of silanes with silica's OH and of water with Al–CH₃, with zero-point terms added, r²SCAN+rVV10 was off by 0.27 eV on average (31% of their mean size), and too low in 2. On the same structures the error was 0.26 eV (30%) in HSE06-D3(BJ), 0.28 eV (33%) in rev-vdW-DF2, 0.48 eV (56%) in RPBE. Of 5 differences over 0.3 eV between those cases, r²SCAN+rVV10 had the right sign in 3, and was off by 0.45 eV (55%) on average. One reference was measured in supercritical CO₂, and one is our slope through two measured rates. No barrier of a metal precursor, or on a nitride, was checked. As a rough test of energies, one molecule's ligand exchanges in r²SCAN+rVV10 released this share of a whole cycle's measured heat, which includes the film's condensation: 72% for Al₂O₃. RPBE has no dispersion term, so can put a state that dispersion binds, as it does a large adsorbed molecule, far too high. The methods' agreement is therefore also counted without it. A value “on a cluster” is a hybrid's on the slab, corrected to the named method on a cluster that is cut from it, and so isn't independent of that hybrid's."], "members": [{"member": "Br", "note": "Its own record lists a doubt.", "r²SCAN+rVV10": 0.12, "HSE06-D3(BJ)": 0.04, "rev-vdW-DF2": 0.2, "RPBE": 0.68, "ωB97M-V": 0.02}, {"member": "Cl", "r²SCAN+rVV10": -0.03, "HSE06-D3(BJ)": -0.12, "rev-vdW-DF2": 0.04, "RPBE": 0.46, "ωB97M-V": -0.12}, {"member": "I", "note": "Its own record lists a doubt.", "r²SCAN+rVV10": 0.23, "HSE06-D3(BJ)": 0.14, "rev-vdW-DF2": 0.3, "RPBE": 0.85, "ωB97M-V": 0.1}, {"member": "NMe₂", "note": "Its own record lists a doubt.", "r²SCAN+rVV10": -1.17, "CCSD(T) on a cluster": -1.14, "HSE06-D3(BJ)": -1.25, "rev-vdW-DF2": -1.1, "RPBE": -0.56, "ωB97M-V": -1.15}, {"member": "OEt", "note": "Its own record lists a doubt.", "r²SCAN+rVV10": -0.96, "HSE06-D3(BJ)": -1.11, "rev-vdW-DF2": -0.88, "RPBE": -0.19, "ωB97M-V": -1.02}], "agreement": {"margin": 0.03, "all methods but RPBE and CCSD(T) on a cluster": {"on_each_member's_sign": {"agree": 3, "disagree": 1, "too_close_to_tell": 1}, "on_each_pair's_order": {"agree": 10, "disagree": 0}}, "all methods": {"on_each_member's_sign": {"agree": 3, "disagree": 1, "too_close_to_tell": 1}, "on_each_pair's_order": {"agree": 10, "disagree": 0}}, "HSE06-D3(BJ) against r²SCAN+rVV10": {"on_each_member's_sign": {"agree": 4, "disagree": 0, "too_close_to_tell": 1}, "on_each_pair's_order": {"agree": 10, "disagree": 0}, "mean_difference": -0.098, "mean_absolute_difference_as_percent_of_the_mean_size": 19.5, "mean_absolute_difference_in_changes_between_members_as_percent_of_their_mean_size": 3.9}, "rev-vdW-DF2 against r²SCAN+rVV10": {"on_each_member's_sign": {"agree": 4, "disagree": 0, "too_close_to_tell": 1}, "on_each_pair's_order": {"agree": 10, "disagree": 0}, "mean_difference": 0.074, "mean_absolute_difference_as_percent_of_the_mean_size": 14.7, "mean_absolute_difference_in_changes_between_members_as_percent_of_their_mean_size": 0.8}, "ωB97M-V against r²SCAN+rVV10": {"on_each_member's_sign": {"agree": 3, "disagree": 0, "too_close_to_tell": 2}, "on_each_pair's_order": {"agree": 10, "disagree": 0}, "mean_difference": -0.072, "mean_absolute_difference_as_percent_of_the_mean_size": 15.9, "mean_absolute_difference_in_changes_between_members_as_percent_of_their_mean_size": 8.8}, "RPBE against r²SCAN+rVV10": {"on_each_member's_sign": {"agree": 4, "disagree": 0, "too_close_to_tell": 1}, "on_each_pair's_order": {"agree": 10, "disagree": 0}, "mean_difference": 0.61, "mean_absolute_difference_as_percent_of_the_mean_size": 121.5, "mean_absolute_difference_in_changes_between_members_as_percent_of_their_mean_size": 16.0}}}]}